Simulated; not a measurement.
{"formula": "WMnIr6", "space_group": "P4/mmm", "property": "Mössbauer parameters", "of": {"nucleus": "193Ir"}, "method": {"name": "r²SCAN", "program": "dft", "known_error": "These runs use the DFT code's usual PAW data, as the ground state did."}, "notes": ["The hyperfine field rests on the calculated magnetic order, leaves out its orbital and dipolar parts, which can be as large, and isn't given as a value. It has hardly been tested at this nucleus, and may be several times off.", "Spin–orbit coupling is left out, which can move the gradients at and beside W and Ir. In our tests it moved some heavy elements' by next to nothing, and Bi's in Bi₂Se₃ by over half.", "The gradients are those of the magnetic state, whose order, uneven filling of the orbitals or slight distortion can give a site a gradient or an asymmetry that the structure's symmetry forbids.", "The remaining notes are on the crystal's structure and ground state.", "r²SCAN can give a metal moments that are too large, or that the real one lacks, and can choose the wrong order."], "caution": "Some of these results are doubtful; see the notes after them.", "values": {"sites": {"Ir1": {"isomer_shift_mm_per_s": 0.41, "quadrupole_splitting_mm_per_s": 0.52, "Vzz_1e21_V_per_m2": 3.34, "asymmetry": 0.26, "Vzz_axis": "at right angles to c (towards a neighbouring Mn)", "contact_hyperfine_field_T": null}, "Ir2": {"isomer_shift_mm_per_s": 0.44, "quadrupole_splitting_mm_per_s": -0.43, "Vzz_1e21_V_per_m2": -2.78, "asymmetry": 0.16, "Vzz_axis": "at right angles to c", "contact_hyperfine_field_T": null}}, "mean_isomer_shift_mm_per_s": 0.43}, "structure": {"cell": {"a": 5.443, "c": 3.85}, "sites": [["W", "1a", 0, 0, 0], ["Mn", "1c", 0.5, 0.5, 0], ["Ir", "2f", 0, 0.5, 0], ["Ir", "4k", 0.2478, 0.2478, 0.5]], "relaxed_in": "r²SCAN", "starting_structure": "a calculated one from the Alexandria database"}, "ground_state": {"method": "r²SCAN", "program": "dft", "energy_above_hull_meV_per_atom": 0, "magnetic_order": "ferromagnetic"}, "notes_on_the_results": {"notes": ["The parameters are for atoms at rest. Velocities are for the γ ray of 73 keV. The splitting has the sign of eQVzz, for the ground level's tabulated quadrupole moment Q of +751 mb (Stone, IAEA, INDC(NDS)-0833, 2021). A site's number counts its element's sites in the structure's order.", "At Ir1, a coarser mesh of k-points changes the quadrupole splitting by 0.03 mm/s.", "At Ir1 the calculation gives a contact hyperfine field of −43.4 T, counted as positive along the crystal's net spin moment.", "At Ir2, a coarser mesh of k-points changes the quadrupole splitting by 0.04 mm/s.", "At Ir2 the calculation gives a contact hyperfine field of −30.6 T, counted as positive along the crystal's net spin moment.", "By Löwdin's projections in the DFT code, Ir1's d orbitals hold 7.91 electrons, and dxy + dx²−y² − (dxz + dyz)/2 − dz² is −0.09, with z along the axis of Vzz; Ir2's d orbitals hold 7.92 electrons, and dxy + dx²−y² − (dxz + dyz)/2 − dz² is +0.05, with z along the axis of Vzz. These counts move charge from anions to cations, so they compare only between sites with like neighbours, and to about 0.03 electron. A positive imbalance makes Vzz more positive, but uneven p orbitals, which aren't counted, often outweigh it.", "The isomer shift is against Ir metal, from the density at the nucleus by a straight line that is fitted to the measured shifts of 7 sites. So few sites make the known error itself unsure, and five of them are complex ions, which we calculated in salts of our own choice."]}, "run_times": {"this_property": ["r²SCAN single point with electric field gradients (8 atoms, 3,388 k-points, spin-polarised): 68 s on 16 vCPUs (Intel Xeon).", "r²SCAN single point with electric field gradients on a coarser k-mesh as a check (8 atoms, 1,620 k-points, spin-polarised): 72 s on 4 vCPUs (Intel Xeon).", "r²SCAN single point (8 atoms, 896 k-points, spin-polarised): 69 s on 4 vCPUs (AMD EPYC).", "Together these used 28 vCPU-minutes."]}}